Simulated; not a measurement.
{"formula": "Hg2SnSiAs4", "space_group": "I-4", "property": "electric field gradients and quadrupole couplings", "method": {"name": "r²SCAN+rVV10", "program": "dft", "known_error": "These runs use's own PAW data, which differ from the ground state's."}, "notes": ["The gradients are for atoms at rest. Vzz is the tensor's principal value of largest size. A coupling is the size of eQVzz/h, for the isotope's tabulated quadrupole moment Q (Stone, IAEA, INDC(NDS)-0833, 2021). A site's number counts its element's sites in the structure's order.", "Spin–orbit coupling is left out, which can move the gradients at and beside Hg and Sn. In our tests it moved some heavy elements' by next to nothing, and Bi's in Bi₂Se₃ by over half."], "caution": "Some of these results are doubtful; see the notes after them.", "structure": {"cell": {"a": 5.995, "c": 11.52}, "sites": [["Hg", "2a", 0, 0, 0], ["Hg", "2c", 0, 0.5, 0.25], ["Sn", "2b", 0, 0, 0.5], ["Si", "2d", 0, 0.5, 0.75], ["As", "8g", 0.2289, 0.2697, 0.6332]], "relaxed_in": "r²SCAN+rVV10", "starting_structure": "a calculated one from the Open Quantum Materials Database"}, "values": {"sites": {"Hg1": {"Vzz_1e21_V_per_m2": 0.51, "asymmetry": 0.0, "Vzz_axis": "along c", "isotope": "201Hg", "quadrupole_coupling_size_MHz": 4.76, "highest_NQR_line_MHz": 2.38}, "Hg2": {"Vzz_1e21_V_per_m2": 14.2, "asymmetry": 0.0, "Vzz_axis": "along c", "isotope": "201Hg", "quadrupole_coupling_size_MHz": 133, "highest_NQR_line_MHz": 66.4}, "Sn": {"Vzz_1e21_V_per_m2": -1.01, "asymmetry": 0.0}, "Si": {"Vzz_1e21_V_per_m2": 0.06, "asymmetry": 0.0}, "As": {"Vzz_1e21_V_per_m2": -9.73, "asymmetry": 0.82, "isotope": "75As", "quadrupole_coupling_size_MHz": 73.2, "highest_NQR_line_MHz": 40.4}}}, "ground_state": {"method": "r²SCAN+rVV10", "program": "dft", "energy_above_hull_meV_per_atom": 31, "magnetic_order": "none"}, "notes_on_the_results": {"notes": ["At Sn, Si and As, a coarser mesh of k-points may change the gradient by up to a quarter, or by 0.04 × 10²¹ V/m² where it is small.", "We haven't compared a gradient at Hg1 and Hg2 with measurement, so the known error doesn't cover it.", "Where the asymmetry is near 1, Vzz's sign and axis say little.", "The remaining notes are on the crystal's structure and ground state.", "The ground state's bands, in r²SCAN+rVV10, touch or overlap only slightly, and that functional can close a real gap."]}, "run_times": {"this_property": ["r²SCAN+rVV10 single point with electric field gradients (8 atoms, 2,000 k-points): 3.9 min on 4 vCPUs (Intel Xeon).", "r²SCAN+rVV10 single point with electric field gradients on a coarser k-mesh as a check (8 atoms, 972 k-points): 1.8 min on 4 vCPUs (Intel Xeon).", "Together these used 22 vCPU-minutes."]}}